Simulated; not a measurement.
{"formula": "Ge4Se9", "space_group": "Pca2_1", "property": "self-trapping of a carrier as a small polaron", "of": {"carrier": "electron"}, "method": {"name": "r²SCAN+rVV10 supercell at one k-point, searched from several distortions in PBEsol, with the carrier's self-interaction avoided by taking its energy from an orbital of the distorted, neutral cell and its forces from a run with a twentieth of it, and corrected for the cell's size", "program": "VASP 6.6.1, with our DFT code for the permittivities, and pydefect 0.10.1 for the correction", "known_error": "In 34 cases in oxides and halides, of which only three were free holes, it agreed with measurement on whether a carrier traps itself."}, "notes": ["A starting distortion around a single atom was calculated for Ge, and for no other element.", "The remaining notes are on the crystal's structure and ground state.", "The gap in r²SCAN+rVV10 is typically 20 to 30% too narrow, by our tests."], "caution": "Some of these results are doubtful; see the notes after them.", "values": {"trapping_energy_eV": 0.0}, "structure": {"cell": {"a": 17.842, "b": 7.03, "c": 12.094}, "sites": [["Ge", "4a", 0.0418, 0.1752, 0], ["Ge", "4a", 0.145, 0.6793, 0.498], ["Ge", "4a", 0.1691, 0.8101, 0.9217], ["Ge", "4a", 0.2261, 0.308, 0.934], ["Se", "4a", 0.0082, 0.329, 0.8312], ["Se", "4a", 0.0436, 0.8386, 0.9793], ["Se", "4a", 0.0525, 0.7569, 0.6317], ["Se", "4a", 0.1093, 0.8286, 0.3295], ["Se", "4a", 0.149, 0.2954, 0.0922], ["Se", "4a", 0.1466, 0.341, 0.4809], ["Se", "4a", 0.1774, 0.5366, 0.8083], ["Se", "4a", 0.2157, 0.0538, 0.8058], ["Se", "4a", 0.2432, 0.7878, 0.0811]], "relaxed_in": "r²SCAN+rVV10", "starting_structure": "a measured one from the Crystallography Open Database"}, "ground_state": {"method": "r²SCAN+rVV10", "program": "our DFT code", "energy_above_hull_meV_per_atom": 6, "magnetic_order": "none"}, "notes_on_the_results": {"notes": ["The supercell has 104 atoms, and its images lie 14.0 Å apart. In that cell, at one mean-value k-point, away from Γ, VASP relaxed five starting distortions with PBEsol, and then with r²SCAN+rVV10 the two lowest that stayed localised and the likeliest that didn't. In r²SCAN+rVV10, at that k-point, the undistorted cell's lowest empty orbital is 62% on Se and 38% on Ge, counting only what lies within spheres about the atoms, which would miss much of it if it is s-like. The electron's level is the energy of the lowest empty orbital of the distorted, neutral cell.", "A localised electron is only metastable, and costs 0.04 eV more than a free one at the conduction-band bottom. So the trapping energy is given as 0, though that cost is within this method's error. Its level lies 0.50 eV below that edge, and the distortion costs 0.54 eV.", "23% of its orbital is on one Ge, with 47% in all on three Se nearby. The Ge's 4 bonds to Se, of 2.37 Å, lengthen by between 0.09 and 0.15 Å.", "These energies already include pydefect's correction for the cell's small size, mostly for the ions' polarisation beyond it. It lowers the electron's energy by 0.05 eV and deepens its level by 0.10 eV, but those parts depend on the supercell, and only the totals belong to the crystal. The correction uses a high-frequency permittivity of 4.9 to 7.2 by axis, and a static permittivity taken as 5.4 to 10.0 by axis. In our DFT code's perturbation theory with r²SCAN a polar vibration is too near zero in frequency to fix the permittivity, and that vibration is taken as real and very soft."]}, "run_times": {"this_property": ["Our DFT code, r²SCAN single point (52 atoms, 8 k-points): 72 s on 4 vCPUs (AMD EPYC).", "Our DFT code, r²SCAN single point (52 atoms, 36 k-points): 72 s on 16 vCPUs (AMD EPYC).", "Our DFT code, r²SCAN single point with band energies, 2 runs (52 atoms, 8 k-points): 37 s (bands at 4 k-points) and 88 s (bands at 27 k-points) on 16 vCPUs (AMD EPYC).", "Our DFT code, r²SCAN DFPT Γ-point phonons, permittivity and Born charges with their ground state (52 atoms, 12 k-points, further k-points of its own for the field's response): 16 min on 16 vCPUs (AMD EPYC).", "pydefect, finite-size charge corrections, 7 runs: 3 to 8 s each on 4 vCPUs, summing to 38 s."]}}